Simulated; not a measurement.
{"formula": "Al2Ge2O7", "space_group": "C2/c", "property": "refractive index and optical absorption", "method": {"name": "r²SCAN by independent particles, moved to HSE06's gap, without excitons, local fields, phonons or spin–orbit coupling", "program": "dft", "known_error": "In our tests on 54 crystals with direct gaps over 1.2 eV, it missed the refractive index measured below the gap by 3% on average, while Abbe numbers were about a quarter too high, and absorption near the edge was often only half the measured."}, "notes": ["The remaining notes are on the crystal's structure and ground state.", "The gap in r²SCAN is typically 20 to 30% too narrow, by our tests."], "values": {"refractive_index_at_long_wavelengths": 1.68, "electronic_permittivity": 2.83, "refractive_index_at_589_nm": 1.7, "refractive_index_at_589_nm_by_polarisation": {"nearly perpendicular to the bc plane": 1.69, "at 8° from c": 1.7, "along b": 1.7}, "birefringence_at_long_wavelengths": 0.017, "birefringence_at_589_nm": 0.018, "abbe_number": 62, "onset_of_direct_absorption_at_1_per_μm_eV": 5.84, "onset_above_band_gap_eV": 0.22, "onset_of_direct_absorption_at_10_per_μm_eV": 6.88, "direct_absorption_at_589_nm_per_μm": 0, "efficiency_of_an_ideal_solar_cell_0.5_μm_thick_by_direct_absorption_percent": 0.0}, "structure": {"cell": {"a": 7.159, "b": 7.741, "c": 9.715, "beta": 110.49}, "sites": [["Al", "8f", 0.1707, 0.0769, 0.4788], ["Ge", "8f", 0.2407, 0.2517, 0.7946], ["O", "4e", 0, 0.6659, 0.25], ["O", "8f", 0.1008, 0.0831, 0.1026], ["O", "8f", 0.2111, 0.2723, 0.3714], ["O", "8f", 0.2133, 0.4313, 0.1014]], "relaxed_in": "r²SCAN", "starting_structure": "a measured one from the Crystallography Open Database"}, "ground_state": {"method": "r²SCAN", "program": "dft", "energy_above_hull_meV_per_atom": 28, "magnetic_order": "none"}, "notes_on_the_results": {"notes": ["Every transition is moved up by 1.19 eV, which makes the least direct gap 5.63 eV, as in HSE06. That is also its band gap.", "The transition across r²SCAN's least direct gap, at Γ, is forbidden or nearly so: its Kane energy 2|p|²/m is under 0.01 eV. The first transition at that point whose mean Kane energy is 1 eV or more lies 0.16 eV higher.", "Some polarisation reaches 1 per μm at 5.79 eV, and at 6.13 eV all of them do, a spread of 0.34 eV.", "Up to 13 eV, the mean ε₂, smoothed, has peaks of 1.6 at 8.9 eV and 3.0 at 11.4 eV.", "The onsets share the error of HSE06's gap. In our tests on crystals other than halides to which it gave 4 to 6 eV, HSE06 missed 14 measured band gaps by 0.4 eV on average, nearly always too narrow, and 28 edges of absorption by as much, either way."]}, "run_times": {"this_property": ["HSE06 single point with band energies (22 atoms, 30 k-points, bands at 1 k-point): 59 s on 16 vCPUs (AMD EPYC).", "r²SCAN single point with independent-particle optics, 2 runs (22 atoms, 72 k-points): 9 s (1 k-point for the optics, 36 empty bands) and 3.5 min (59 empty bands) on 4 vCPUs (AMD EPYC).", "Together these used 30 vCPU-minutes."]}}